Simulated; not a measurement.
{"step": "H in the N vacancy → the vacancy + H on a nearby anion, in a cell of charge +2", "site": "a vacancy of N", "place": "6.0 Å into the GaN from interface 2, the N face, (000-1), of GaN under Si₃N₄", "stack": "Si₃N₄ on the polar faces of GaN", "series": ["the reactions of one N vacancy (at N71, a vacancy of N) in a stack of Si₃N₄ on the polar faces of GaN, by the reagent", "the step H in the N vacancy → the vacancy + H on a nearby anion, in a cell of charge +2, at the N vacancy of GaN in a stack of Si₃N₄ on the polar faces of GaN, by its depth at interface 1, the Ga face, (0001), of GaN under Si₃N₄"], "model": "The clean cell has 292 atoms and is 11.5 × 11.5 Å in the plane. It repeats 12 Å of GaN and 11 Å of amorphous Si₃N₄, with no vacuum. In the plane the GaN has r²SCAN's lattice constant (a = 3.184 Å). The film is one small network of about 3.0 g/cm³, which stands in for the glass. 10% of its atoms are H, which its band edges and permittivity leave out. Interface 1 has 13 Ga–N bonds to the film. Interface 2 has seven N–Si bonds to the film, with three threefold N atoms left unbonded to it. Both faces' bonding was chosen by counting electrons, to fill every bond and to offset the crystal's polarisation. In r²SCAN the highest filled level, which lies mostly on N in the film, is 0.4 eV over the channel's valence edge. The cell has one twofold N atom, five fourfold N atoms and one fivefold Si atom. The cell is one of 48 networks that were annealed by switching bonds under a model of springs, with 21 H atoms on chosen sorts of site. The learned potential PET-MAD relaxed the lowest, and r²SCAN chose among eight for a low energy, a clean gap, a small field in the channel and a usual density. The cell was aged until 47 anneals and pushes with PET-MAD proposed nothing that r²SCAN put 0.01 eV lower. r²SCAN then relaxed its atoms and its period. A real interface has many local structures, and this is only one.", "method": "Plane-wave PAW DFT in our DFT code, with waves that fade out about a cutoff of 510 eV and end at 561, the one k-point (¼, ¼, ¼) and 0.01 eV of Gaussian smearing. A model of springs sketched routes for this step, with its possible partners and the sides from which they meet. A learned potential followed those, and proposed 4 routes. The meta-GGA r²SCAN took a single point at each one's top, and relaxed the ends of each, with all atoms free in a fixed lattice. It ran a climbing-image nudged elastic band of five inner images on 3 of them, and the one with about the lowest top is given, with a preference for the named bonds and for low ends. The screened hybrid HSE06 then relaxed that route's ends and band again. The values in the double range-separated hybrid HISS are single points on HSE06's structures. A charge's periodic images are removed by this study's own solution of Komsa and Pasquarello's model for layered dielectrics. A band edge is the bulk's in the same functional, lined up by the potential in its layer. Every functional's start, top and end were solved with a search for lower electronic states. This is one step at one site of one model, and another mechanism can be lower. The energies have no vibrations, tunnelling or temperature.", "known_errors": "Against 10 measured activation energies of H₂'s reaction with dangling bonds and of the H's loss, with zero-point terms, HSE06 was 0.35 eV off on average (16% of their size). That missed our marks, but beat predicting no change between like cases. The others' mean misses were: HISS 0.36 eV (17%), r²SCAN 0.39 eV (18%). At the Si and Ge of a channel, its barriers counted from H₂ in the gas were on average 0.33 eV too low (21%), and its energies to free an H atom 0.48 eV too high (18%). Some of the measured barriers count from H₂ dissolved in the oxide, which could move that first error by 0.1 eV (6%) either way. Those are all in Si, SiGe, SiC or SiO₂, and no other material's, passivant's or step's energy was checked. In 162 cases drawn at random, a wider search from another seed found a top over 0.1 eV lower in r²SCAN for 11, by up to 1.05 eV (65% of its barrier). In 124 cases, VASP's r²SCAN barrier on the same structures differed by 0.01 eV on average (0.9%).", "notes": ["In r²SCAN another route's end, with the products placed otherwise, lies 0.24 eV under this one's, so the barrier from there is that much higher."], "conventions": "The reaction energy is the end's less the start's. Each is this route's own local minimum, with the reactants or the products side by side, and their lowest form can lie well under it. Atoms keep their numbers in the clean stack, but for added ones and the site's own H, which follow those, and z runs across the layers. Each near atom is given in one periodic image, so a bond may cross the cell's edge. An IAO charge is an atom's charge in our DFT code's intrinsic atomic orbitals. This thin cell's gap is wider than the bulk's, so it can hold a carrier on atoms that it would leave in a thick layer.", "bonds_in_HSE06": {"broken": ["N42–Ga56"], "formed": ["N42–H293", "Ga56–Ga83", "Ga56–Ga84"]}, "barrier_eV": {"HSE06": 2.37, "HISS": 2.62, "r²SCAN": 2.28}, "reverse_barrier_eV": {"HSE06": 1.26, "HISS": 1.38, "r²SCAN": 1.16}, "reaction_energy_eV": {"HSE06": 1.11, "HISS": 1.25, "r²SCAN": 1.12}, "agreement_of_the_functionals": {"spread_of_the_barrier": "0.34 eV, or 14% of HSE06's barrier", "all_give_the_reaction_energy_one_sign": true}, "paths": {"HSE06": {"distance_along_it_angstrom": [0.0, 0.82, 1.69, 2.21, 2.84, 3.45, 4.03], "uncorrected_energy_eV": [0.0, 0.55, 2.37, 1.49, 1.24, 1.17, 1.13], "lengths_angstrom": {"N42–Ga56": [1.9, 1.91, 2.05, 2.31, 2.8, 2.91, 2.83], "N42–H293": [3.03, 2.37, 1.45, 1.04, 1.01, 1.01, 1.01], "Ga56–Ga83": [3.47, 3.56, 3.34, 3.09, 2.86, 2.79, 2.81], "Ga56–Ga84": [3.46, 3.58, 3.35, 3.1, 2.85, 2.78, 2.8], "Ga56–H293": [2.0, 1.76, 1.68, 1.85, 1.89, 1.91, 1.96]}}, "r²SCAN": {"distance_along_it_angstrom": [0.0, 0.88, 1.68, 2.2, 2.84, 3.43, 3.96], "uncorrected_energy_eV": [0.0, 0.66, 2.28, 1.48, 1.23, 1.16, 1.13], "lengths_angstrom": {"N42–Ga56": [1.9, 1.92, 2.07, 2.33, 2.81, 2.9, 2.84], "N42–H293": [3.02, 2.29, 1.46, 1.04, 1.02, 1.01, 1.01], "Ga56–Ga83": [3.46, 3.53, 3.31, 3.05, 2.84, 2.78, 2.79], "Ga56–Ga84": [3.44, 3.54, 3.31, 3.06, 2.83, 2.77, 2.78], "Ga56–H293": [1.98, 1.73, 1.67, 1.85, 1.88, 1.9, 1.95]}}}, "hydrogen's_vibrations_in_r²SCAN": {"moving_atoms_with_all_others_held": ["H293"], "harmonic_modes_per_cm": {"start": [637, 644, 799], "top": ["1372i", 703, 1649], "end": [544, 897, 3389]}, "zero_point_energy_to_add_eV": {"barrier": {"H": 0.017, "D": 0.012}, "reverse_barrier": {"H": -0.154, "D": -0.109}, "reaction_energy": {"H": 0.171, "D": 0.121}}}, "rates": {"about": "Estimates as (kT/h) exp(−barrier/kT), with any zero-point term above, and with no entropy or tunnelling. They are for atoms that already lie as at that end, so the supply of a reactant isn't in them. A barrier under 0.15 eV has none, nor has a path with no top between its ends, or an end that is held or that lies over a dip. The isotope ratio is from the harmonic partition functions of the modes above. An error of 0.1 eV is a factor of 18 at 125 °C, and of 6 at 400 °C.", "forward at 125 °C": {"log10_per_second": {"HSE06": -17.3, "HISS": -20.5, "r²SCAN": -16.2}, "spread_in_decades": 4.3, "rate_over_that_with_D_for_every_moving_H": 1.1}, "forward at 400 °C": {"log10_per_second": {"HSE06": -4.7, "HISS": -6.6, "r²SCAN": -4.1}, "spread_in_decades": 2.5, "rate_over_that_with_D_for_every_moving_H": 1.2}, "reverse at 125 °C": {"log10_per_second": {"HSE06": -1.1, "HISS": -2.6, "r²SCAN": 0.2}, "spread_in_decades": 2.8, "rate_over_that_with_D_for_every_moving_H": 4.1}, "reverse at 400 °C": {"log10_per_second": {"HSE06": 4.9, "HISS": 4.0, "r²SCAN": 5.6}, "spread_in_decades": 1.6, "rate_over_that_with_D_for_every_moving_H": 2.4}}, "electrons_in_HSE06": {"gap of GaN, eV": 3.21, "start": {"iao_charges": {"H293": -0.17, "Ga56": 0.81, "Ga87": 0.84, "Ga84": 0.84, "Ga83": 0.85, "N42": -0.86}, "localised orbitals over the valence edge of GaN": [{"eV": 3.2, "spin": "both", "filling": 0.0, "largest_shares": {"H293": 0.12, "Ga87": 0.11, "Ga83": 0.07, "N74": 0.04}}]}, "top": {"iao_charges": {"H293": 0.14, "Ga56": 0.7, "Ga87": 0.67, "Ga84": 0.81, "Ga83": 0.81, "N42": -0.84}, "localised orbitals over the valence edge of GaN": [{"eV": 2.34, "spin": "both", "filling": 0.0, "largest_shares": {"H293": 0.15, "Ga83": 0.15, "Ga84": 0.14, "N42": 0.09}}]}, "end": {"iao_charges": {"H293": 0.26, "Ga56": 0.5, "Ga87": 0.8, "Ga84": 0.76, "Ga83": 0.77, "N42": -0.81}, "localised orbitals over the valence edge of GaN": [{"eV": 2.66, "spin": "both", "filling": 0.0, "largest_shares": {"Ga56": 0.2, "Ga87": 0.19, "Ga83": 0.05, "Ga84": 0.05}}]}}, "ends_in_HSE06": {"start": [{"atom": "H293", "bonds_angstrom": {}}, {"atom": "Ga56", "bonds_angstrom": {"N38": 1.883, "N42": 1.896, "N39": 1.901}, "bond_angles_degrees": [114.1, 114.2, 114.3]}, {"atom": "Ga87", "bonds_angstrom": {"N74": 1.884, "N102": 1.888, "N73": 1.892}, "bond_angles_degrees": [113.8, 114.0, 116.8]}, {"atom": "Ga84", "bonds_angstrom": {"N99": 1.879, "N66": 1.881, "N72": 1.881}, "bond_angles_degrees": [114.6, 114.7, 116.7]}, {"atom": "Ga83", "bonds_angstrom": {"N65": 1.877, "N68": 1.879, "N98": 1.882}, "bond_angles_degrees": [114.9, 116.1, 117.5]}, {"atom": "N42", "bonds_angstrom": {"Ga56": 1.896, "Ga27": 1.939, "Ga58": 1.945, "Ga59": 1.954}, "bond_angles_degrees": [103.4, 104.6, 105.1, 113.1, 114.1, 115.0]}], "end": [{"atom": "H293", "bonds_angstrom": {"N42": 1.01}}, {"atom": "Ga56", "bonds_angstrom": {"N38": 1.922, "N39": 1.936, "Ga84": 2.797, "Ga83": 2.809}, "bond_angles_degrees": [77.2, 82.3, 82.8, 106.8, 150.1, 151.4]}, {"atom": "Ga87", "bonds_angstrom": {"N74": 1.891, "N102": 1.893, "N73": 1.898}, "bond_angles_degrees": [113.7, 113.7, 115.4]}, {"atom": "Ga84", "bonds_angstrom": {"N99": 1.886, "N72": 1.898, "N66": 1.905, "Ga56": 2.797}, "bond_angles_degrees": [82.3, 96.2, 112.9, 113.5, 115.0, 133.8]}, {"atom": "Ga83", "bonds_angstrom": {"N98": 1.888, "N68": 1.897, "N65": 1.902, "Ga56": 2.809}, "bond_angles_degrees": [80.9, 95.0, 113.2, 114.9, 115.7, 133.5]}, {"atom": "N42", "bonds_angstrom": {"H293": 1.01, "Ga58": 1.943, "Ga59": 1.949, "Ga27": 1.988}, "bond_angles_degrees": [89.9, 111.2, 111.2, 112.5, 113.2, 115.9]}]}, "near_atoms_in_HSE06_angstrom": {"start": {"H293": [-1.16, -0.31, 1.04], "N42": [0.59, 0.16, -1.39], "Ga56": [-1.18, -0.37, -0.96], "Ga87": [0.8, 0.23, 1.76], "Ga59": [1.05, 1.99, -0.89], "Ga58": [1.95, -1.14, -0.88], "N74": [1.04, 1.97, 1.08], "N73": [1.93, -1.13, 1.08], "N39": [-2.5, 0.91, -1.44], "N38": [-1.59, -2.14, -1.46], "Ga27": [0.61, 0.16, -3.33], "Ga84": [-2.68, 1.07, 1.81], "Ga83": [-1.69, -2.41, 1.8], "N72": [-2.06, 2.71, 1.12], "N102": [0.58, 0.16, 3.63], "N44": [3.69, -0.61, -1.56], "N45": [2.81, 2.48, -1.58], "N11": [-1.14, -0.37, -3.95], "Ga24": [-2.5, 0.89, -3.4], "N14": [1.01, 1.95, -3.85], "N65": [-3.4, -2.65, 1.06], "Ga51": [-4.31, 0.4, -0.87], "Ga50": [-3.4, -2.66, -0.93], "Ga116": [-1.18, -0.38, 4.28], "Ga23": [-1.65, -2.2, -3.48], "N13": [1.9, -1.1, -3.94], "N99": [-2.51, 0.89, 3.67], "N98": [-1.62, -2.17, 3.67]}, "top, those over 0.1 Å from the start": {"H293": [0.0, 0.0, 0.0], "Ga56": [-1.35, -0.42, -0.91]}, "end, those over 0.1 Å from the start": {"H293": [-0.17, -0.07, -1.56], "N42": [0.79, 0.23, -1.61], "Ga56": [-1.63, -0.49, -0.32], "Ga27": [0.71, 0.23, -3.59], "N14": [1.06, 2.05, -3.91]}}, "other_routes_in_r²SCAN": ["Its top lies 0.05 eV over the given one's.", "Its top lies 0.06 eV over the given one's."], "run_times": ["r²SCAN relaxation in our DFT code (292 atoms): 60 s on 16 vCPUs (AMD EPYC).", "r²SCAN single point with a search for lower states in our DFT code, 4 runs (292 atoms): 124 to 712 s each on 16 vCPUs (AMD EPYC, Intel Xeon).", "sketches of the reaction's routes from a model of springs: 5 s on 2 vCPUs (AMD EPYC).", "searches for saddles and their ends with a learned potential, and not DFT (292 atoms): 57 s on one shared H100.", "r²SCAN single point in our DFT code, 4 runs (292 atoms): 51 to 122 s each on 16 vCPUs (AMD EPYC, AMD EPYC 9755, Intel Xeon).", "r²SCAN relaxation of a reaction's end in our DFT code, 8 runs (292 atoms): 81 to 194 s each on 16 vCPUs (AMD EPYC, AMD EPYC 9755, Intel Xeon, Intel Xeon 6975P-C, Intel Xeon Platinum 8488C).", "r²SCAN elastic band in our DFT code, 3 runs (292 atoms): 938 to 1,904 s each on 16 vCPUs (Intel Xeon).", "HSE06 relaxation in our DFT code (292 atoms): 520 s on 16 vCPUs (AMD EPYC).", "HSE06 single point with a search for lower states in our DFT code (292 atoms): 599 s on 32 vCPUs (AMD EPYC).", "HSE06 relaxation of a reaction's end in our DFT code, 2 runs (292 atoms): 433 to 727 s each on 16 vCPUs (AMD EPYC, Intel Xeon).", "HSE06 elastic band in our DFT code (292 atoms): 4,963 s on 32 vCPUs (AMD EPYC 9755).", "HSE06 single point with a search for lower states in our DFT code, 3 runs (292 atoms): 39 to 53 s each on one H100.", "HISS single point with a search for lower states in our DFT code, 3 runs (292 atoms): 52 to 67 s each on one H100.", "HISS single point with a search for lower states in our DFT code (292 atoms): 620 s on 32 vCPUs (AMD EPYC).", "r²SCAN displacements of hydrogen in our DFT code, 3 runs (292 atoms): 177 to 427 s each on 16 vCPUs (AMD EPYC, Intel Xeon)."]}